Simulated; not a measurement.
{"formula": "Mg6CdZnO8", "space_group": "P4/mmm", "property": "phonon spectrum", "method": {"name": "harmonic phonons by finite displacements in r²SCAN", "program": "The DFT code for the forces and phonopy 4.13 for the interpolation, with our own scripts for the force constants and sums", "known_error": "In our tests of r²SCAN on insulators without moments, the highest optical frequency at Γ, without any longitudinal shift, was typically 1.3% from the measured one (91 crystals) and the entropy at 298 K 1.2% (62), with nine in ten within about 6 and 4%, but one soft polar mode was 30% too low."}, "notes": ["The force constants are from frozen waves at 7 distinct wavevectors, on a superlattice that is at least 12 Å across.", "The LO–TO splitting is from Born charges and ε∞ found by perturbation theory with r²SCAN.", "The optical frequencies at Γ are without the shift of the longitudinal modes.", "The sums over the modes are given whether or not the crystal survives to each temperature, and leave out anharmonicity and thermal expansion.", "An instability between the calculated wavevectors could be missed, as could a weak one to a uniform strain.", "The Debye temperature is that of a Debye spectrum with the same mean frequency, and can lie far from the usual one, which rests on the sound waves.", "The dispersion's lines are in the reciprocal axes of the conventional cell, and run from Γ up to the wave that doubles the primitive cell. A point with * is interpolated, which is least sure for the lowest branches, and can make a real mode imaginary. At ζ = 0 the longitudinal modes have their shift for that direction.", "The remaining notes are on the crystal's structure and ground state.", "The gap of an oxide of Zn, Cd, In or tetravalent Sn in r²SCAN is often half the real one."], "structure": {"cell": {"a": 4.311, "c": 8.585}, "sites": [["Mg", "1a", 0, 0, 0], ["Mg", "1c", 0.5, 0.5, 0], ["Mg", "4i", 0, 0.5, 0.2446], ["Cd", "1b", 0, 0, 0.5], ["Zn", "1d", 0.5, 0.5, 0.5], ["O", "2e", 0, 0.5, 0.5], ["O", "2f", 0, 0.5, 0], ["O", "2g", 0, 0, 0.2336], ["O", "2h", 0.5, 0.5, 0.2478]], "relaxed_in": "r²SCAN", "starting_structure": "a calculated one from the Alexandria database"}, "values": {"has_imaginary_modes": false, "highest_frequency_cm-1": 708, "optical_frequencies_at_gamma_cm-1": [121, 121, 130, 164, 164, 201, 201, 216, 255, 255, 264, 286, 286, 288, 292, 299, 304, 304, 314, 326, 326, 332, 332, 337, 342, 342, 362, 362, 373, 373, 384, 404, 404, 433, 444, 444, 451, 459, 504, 504, 566, 579, 613, 613, 632], "highest_longitudinal_frequency_at_gamma_cm-1": 708, "frequencies_at_zone_boundary_cm-1": {"Z": [76, 76, 104, 104, 129, 135, 159, 162, 162, 194, 194, 260, 260, 276, 283, 292, 292, 297, 297, 298, 307, 320, 320, 330, 336, 336, 348, 348, 362, 362, 374, 374, 390, 396, 396, 415, 446, 446, 452, 456, 483, 504, 504, 574, 613, 613, 639, 707], "X": [110, 115, 134, 143, 175, 204, 207, 229, 229, 234, 241, 253, 255, 256, 260, 293, 295, 295, 298, 305, 306, 307, 327, 331, 339, 347, 362, 373, 374, 376, 380, 386, 391, 394, 396, 400, 437, 443, 450, 467, 510, 544, 546, 564, 576, 601, 611, 648], "R": [113, 122, 133, 148, 170, 187, 211, 230, 236, 238, 239, 242, 265, 268, 277, 283, 292, 296, 301, 306, 311, 319, 327, 328, 341, 342, 347, 360, 360, 363, 376, 386, 390, 393, 398, 413, 437, 448, 452, 494, 496, 528, 542, 557, 579, 606, 611, 661], "A": [126, 141, 143, 154, 154, 216, 216, 223, 224, 224, 225, 230, 239, 246, 255, 255, 268, 268, 291, 291, 304, 304, 306, 312, 315, 342, 342, 344, 344, 385, 385, 386, 414, 431, 431, 453, 459, 478, 490, 533, 534, 534, 535, 544, 544, 550, 587, 685], "M": [128, 140, 142, 154, 154, 212, 212, 224, 225, 225, 229, 232, 233, 250, 250, 250, 275, 287, 287, 298, 298, 301, 301, 304, 304, 311, 315, 342, 367, 379, 401, 401, 406, 428, 443, 443, 487, 490, 490, 516, 532, 532, 539, 539, 548, 563, 582, 678]}, "dispersion_cm-1": {"(ζ, 0, 0)": {"ζ = 0": [0, 0, 0, 121, 123, 130, 164, 166, 201, 201, 216, 255, 258, 264, 286, 288, 291, 292, 299, 304, 314, 317, 326, 332, 332, 337, 342, 342, 362, 362, 373, 373, 384, 404, 404, 433, 444, 444, 451, 459, 503, 504, 550, 566, 579, 613, 632, 678], "ζ = 1/4*": [82, 88, 131, 138, 147, 167, 169, 180, 184, 240, 247, 255, 266, 273, 274, 275, 283, 285, 293, 302, 307, 323, 331, 333, 338, 344, 351, 354, 364, 372, 372, 378, 386, 396, 407, 414, 430, 438, 466, 488, 495, 518, 537, 564, 576, 612, 629, 664], "ζ = 1/2": [110, 115, 134, 143, 175, 204, 207, 229, 229, 234, 241, 253, 255, 256, 260, 293, 295, 295, 298, 305, 306, 307, 327, 331, 339, 347, 362, 373, 374, 376, 380, 386, 391, 394, 396, 400, 437, 443, 450, 467, 510, 544, 546, 564, 576, 601, 611, 648]}, "(ζ, ζ, 0)": {"ζ = 0": [0, 0, 0, 121, 123, 130, 164, 166, 201, 201, 216, 255, 258, 264, 286, 288, 291, 292, 299, 304, 314, 317, 326, 332, 332, 337, 342, 342, 362, 362, 373, 373, 384, 404, 404, 433, 444, 444, 451, 459, 503, 504, 550, 566, 579, 613, 632, 678], "ζ = 1/4*": [108, 113, 137, 151, 160, 171, 190, 202, 213, 231, 238, 257, 261, 263, 267, 268, 278, 282, 288, 295, 309, 314, 320, 321, 323, 350, 351, 356, 363, 378, 379, 387, 396, 407, 409, 425, 433, 448, 464, 507, 509, 521, 540, 562, 564, 575, 627, 677], "ζ = 1/2": [128, 140, 142, 154, 154, 212, 212, 224, 225, 225, 229, 232, 233, 250, 250, 250, 275, 287, 287, 298, 298, 301, 301, 304, 304, 311, 315, 342, 367, 379, 401, 401, 406, 428, 443, 443, 487, 490, 490, 516, 532, 532, 539, 539, 548, 563, 582, 678]}, "(0, 0, ζ)": {"ζ = 0": [0, 0, 0, 121, 121, 131, 164, 164, 201, 201, 222, 255, 255, 264, 286, 286, 288, 299, 304, 304, 314, 326, 326, 331, 332, 332, 342, 342, 362, 362, 366, 373, 373, 404, 404, 423, 444, 444, 451, 459, 487, 504, 504, 577, 613, 613, 632, 708], "ζ = 1/4*": [47, 47, 74, 116, 116, 133, 163, 163, 197, 197, 200, 258, 258, 269, 287, 288, 288, 298, 302, 302, 310, 322, 322, 331, 335, 335, 345, 345, 362, 362, 374, 374, 377, 400, 400, 420, 445, 445, 451, 458, 485, 504, 504, 575, 613, 613, 636, 708], "ζ = 1/2": [76, 76, 104, 104, 129, 135, 159, 162, 162, 194, 194, 260, 260, 276, 283, 292, 292, 297, 297, 298, 307, 320, 320, 330, 336, 336, 348, 348, 362, 362, 374, 374, 390, 396, 396, 415, 446, 446, 452, 456, 483, 504, 504, 574, 613, 613, 639, 707]}}, "density_of_states": {"bin_width_cm-1": 40, "percent_of_modes": [0, 0, 2, 7, 5, 6, 13, 12, 12, 10, 8, 4, 6, 5, 4, 3, 1, 1]}, "mean_frequency_cm-1": 345, "mean_frequency_by_element_cm-1": {"Mg": 319, "Cd": 175, "Zn": 170, "O": 408}, "debye_temperature_of_the_mean_frequency_K": 663, "widest_gap_cm-1": 8, "branch_groups": [{"branches": 47, "range_cm-1": [0, 640], "kinetic_energy_percent": {"O": 49, "Mg": 38}}, {"branches": 1, "range_cm-1": [648, 708], "kinetic_energy_percent": {"O": 87, "Mg": 10}}], "zero_point_energy_meV_per_atom": 64.2, "vibrational_free_energy_meV_per_atom": {"50 K": 64, "100 K": 63, "200 K": 57, "298 K": 42, "600 K": -38, "1000 K": -201}, "vibrational_entropy_J_per_K_mol_atoms": {"50 K": 0.5, "100 K": 2.9, "200 K": 10.4, "298 K": 17.5, "600 K": 32.7, "1000 K": 44.9}, "isochoric_heat_capacity_J_per_K_mol_atoms": {"50 K": 1.4, "100 K": 6.5, "200 K": 15.4, "298 K": 19.6, "600 K": 23.4, "1000 K": 24.4}, "isochoric_specific_heat_at_298_K_J_per_g_K": 0.694, "mean_on_site_force_constant_N_per_m": {"Mg": 161, "Cd": 272, "Zn": 128, "O": 173}, "rms_displacement_along_one_axis_at_298_K_Å": {"Mg": 0.07, "Cd": 0.061, "Zn": 0.073, "O": 0.071}, "rms_displacement_along_one_axis_at_0_K_Å": {"Mg": 0.049, "Cd": 0.032, "Zn": 0.041, "O": 0.054}, "rms_displacement_by_axis_at_298_K_Å": {"Mg": {"c": 0.067, "perpendicular to c": 0.071}, "Cd": {"c": 0.067, "perpendicular to c": 0.057}, "Zn": {"c": 0.077, "perpendicular to c": 0.071}, "O": {"c": 0.071, "perpendicular to c": 0.072}}}, "ground_state": {"method": "r²SCAN", "program": "dft", "energy_above_hull_meV_per_atom": 77, "magnetic_order": "none"}, "notes_on_the_results": {"notes": ["The zone's boundary is listed only where a wave doubles the cell. The softest mode there has 57% of its kinetic energy on Cd, 25% on Zn and 11% on O, and moves the atoms mostly perpendicular to c. Cd moves furthest."]}, "run_times": {"this_property": ["r²SCAN single point (16 atoms, 144 k-points): 15 s on 4 vCPUs (AMD EPYC).", "r²SCAN single point, 62 runs: from 9 s (16 atoms, 144 k-points) to 43 s (64 atoms, 36 k-points) on 16 vCPUs (AMD EPYC), summing to 21 min.", "r²SCAN DFPT permittivity and Born charges with their ground state (16 atoms, 64 k-points, further k-points of its own for the field's response): 14 s on 16 vCPUs (AMD EPYC).", "phonopy, phonon spectrum and thermal properties from given force constants (16 atoms): 5 s on 4 vCPUs (AMD EPYC).", "phonopy, phonon density of states from given force constants (16 atoms): 3 s on 4 vCPUs (AMD EPYC).", "phonopy, phonon dispersion from given force constants (16 atoms): 3 s on 4 vCPUs (AMD EPYC).", "Together these used 5.7 vCPU-hours."]}}